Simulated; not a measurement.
{"formula": "Rb2AmO4", "space_group": "I4/mmm", "property": "magnetic ground state among collinear orders", "method": {"name": "r²SCAN", "program": "dft", "known_error": "On compounds of Ce, Yb and the actinides in our tests, it told rightly whether a magnet has a net moment or is an antiferromagnet in 29 of 41, and gave moments to 30 of 43 that have no magnetic order."}, "notes": ["The moments are spins alone, and a site's is that within a sphere whose radius is about 0.4 of its atom's shortest bond.", "A label such as O1 counts that element's sites, in the structure's order.", "The values with spin–orbit coupling rest on a further run, with no atom moved and the spins started along c. All the others leave it out.", "Nearly all the compounds of Am from which the hull is built are copies of like elements' compounds, so a missing competing phase is likelier than usual.", "A partly filled 5f shell has several states in r²SCAN, and a calculation can end in one that is up to 0.1 eV per atom above the lowest, with another gap and another ranking of the magnetic orders. In our tests against measurement, r²SCAN bound trivalent americium too weakly, by about 0.8 eV for each Am atom, and tetravalent by 0.4. So it can make americium divalent where it really isn't.", "The moments on americium are the spins alone, without the orbital moment, which opposes the spin and is usually as large or larger. The real moments on americium, and their order, may be quite different, or they may vanish.", "The fillings of the 5f orbitals in these states weren't compared, so some of the difference between them may not be a coupling of the spins.", "r²SCAN puts the filled 5f levels of americium too high and the empty ones too low, so the real gap may be much wider than r²SCAN's, as it was by 1.5 to 2 eV in our tests of three dioxides."], "caution": "Some of these results are doubtful; see the notes after them.", "structure": {"cell": {"a": 4.356, "c": 13.706}, "sites": [["Rb", "4e", 0, 0, 0.3522], ["Am", "2a", 0, 0, 0], ["O", "4c", 0, 0.5, 0], ["O", "4e", 0, 0, 0.1372]], "relaxed_in": "r²SCAN", "starting_structure": "a guess, made by putting other elements into another crystal's structure, with its cell estimated from like compounds, by learned potentials and a fit to DFT's volumes"}, "values": {"magnetic_order": "antiferromagnetic", "kind_of_order_is_decided_in_this_method": true, "net_moment_μB_per_formula_unit": 0.0, "site_moments_μB": {"Am": [2.89, -2.89], "O1": [0.12, -0.12, 0.0], "O2": [0.18, -0.18]}, "with_spin_orbit": {"sizes_of_spin_moments_μB": {"Am": 2.7, "O": {"from": 0.0, "to": 0.15}}}, "without_it_on_the_same_k_points": {"sizes_of_spin_moments_μB": {"Am": 2.89, "O": {"from": 0.0, "to": 0.18}}}, "list_of_orders": [{"order": "the ground state's order (spins opposed in half of the Am–Am pairs at 4.34 Å and half at 7.54 Å)", "energy_meV_per_magnetic_atom": -20}, {"order": "spins opposed in all of the Am–Am pairs at 4.34 Å and half at 7.54 Å", "energy_meV_per_magnetic_atom": -3.3}, {"order": "spins opposed in none of the Am–Am pairs at 4.34 Å and all at 7.54 Å", "energy_meV_per_magnetic_atom": 0.0}, {"order": "parallel spins", "energy_meV_per_magnetic_atom": 0}]}, "ground_state": {"method": "r²SCAN", "program": "dft", "energy_above_hull_meV_per_atom": 0}, "notes_on_the_results": {"notes": ["By their coarse meshes of k-points, the list's energies can be several meV off.", "One compound that might be among its lowest competing phases, Rb₈Am₉O₃₁ (structure by analogy, space group Pbcn, with 192 atoms in its primitive cell), went uncalculated, so the energy above the hull may be too low.", "Spins are opposed in half of the Am–Am pairs at 4.36 Å and in all at 6.16 Å. The spins form alternating (101) layers, 4.2 Å apart. The pairs that O bridges at over 140° are Am–O–Am at 4.36 Å (180°), half opposed.", "This is the lowest state found from four collinear starts. The list's distances and energies, per Am, are from rougher runs with fewer k-points, on the structure relaxed from parallel spins. With the two compared states relaxed and with the full k-points, this state lies 25 meV per Am below parallel spins. In the list, the states at 0.0 and 0 are metals."]}}